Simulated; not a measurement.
{"formula": "Ca2YSbO6", "space_group": "R-3", "property": "electric field gradients and quadrupole couplings", "method": {"name": "r²SCAN", "program": "dft", "known_error": "In our tests on 74 crystals, 83 quadrupole couplings of various elements lay typically 10% from the measured ones, and within 25% four times in five, though small ones can be far off."}, "notes": ["The gradients are for atoms at rest. Vzz is the tensor's principal value of largest size. A coupling is the size of eQVzz/h, for the isotope's tabulated quadrupole moment Q (Stone, IAEA, INDC(NDS)-0833, 2021).", "Spin–orbit coupling is left out, which can move the gradients at and beside Sb. In our tests it moved some heavy elements' by next to nothing, and Bi's in Bi₂Se₃ by over half.", "The remaining notes are on the crystal's structure and ground state.", "The gap in r²SCAN is typically 20 to 30% too narrow, by our tests."], "structure": {"cell": {"a": 5.765, "c": 13.951}, "sites": [["Ca", "6c", 0, 0, 0.2703], ["Y", "3a", 0, 0, 0], ["Sb", "3b", 0, 0, 0.5], ["O", "18f", 0.0331, 0.416, 0.2506]], "relaxed_in": "r²SCAN", "starting_structure": "a calculated one, made by putting other elements into a structure from the Materials Project or the Crystallography Open Database and relaxing it with the learned potential PET-OMat"}, "values": {"sites": {"Ca": {"Vzz_1e21_V_per_m2": 4.01, "asymmetry": 0.0, "isotope": "43Ca", "quadrupole_coupling_size_MHz": 3.95, "highest_NQR_line_MHz": 0.847}, "Y": {"Vzz_1e21_V_per_m2": 5.71, "asymmetry": 0.0}, "Sb": {"Vzz_1e21_V_per_m2": -1.65, "asymmetry": 0.0, "Vzz_axis": "along c", "isotope": "121Sb", "quadrupole_coupling_size_MHz": 21.6, "highest_NQR_line_MHz": 6.49}, "O": {"Vzz_1e21_V_per_m2": 6.92, "asymmetry": 0.29, "isotope": "17O", "quadrupole_coupling_size_MHz": 4.29, "highest_NQR_line_MHz": 1.27}}}, "ground_state": {"method": "r²SCAN", "program": "dft", "energy_above_hull_meV_per_atom": 26, "magnetic_order": "none"}, "notes_on_the_results": {"notes": ["By Löwdin's projections, Sb's p orbital along the axis of Vzz holds 0.61 electrons, and the two across it 0.60 each on average. These counts move charge from anions to cations, so they compare only between sites with like neighbours, and to about 0.03 electron. In our tests an imbalance of under 0.2 electron followed the gradient poorly.", "The remaining notes are on the crystal's structure and ground state.", "The crystal lies 26 meV per atom above another structure of this formula, one from our own calculations in space group P2_1/c."]}, "run_times": {"this_property": ["r²SCAN single point with electric field gradients (10 atoms, 7×7×7 k-mesh): 10 s on 4 vCPUs (AMD EPYC).", "r²SCAN single point (10 atoms, 7×7×7 k-mesh): 9 s on 4 vCPUs (AMD EPYC).", "Together these used 76 vCPU-seconds."]}}